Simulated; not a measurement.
{"formula": "KCl", "space_group": "Fm-3m", "property": "the optical frequencies, with the atoms that move in each", "method": {"name": "lattice dynamics at Γ, starting from the crystal as relaxed in vdW-DF2", "program": "VASP 6.6.1", "run_in": "vdW-DF2", "as_run": ["VASP calculated the vibrations at Γ from displacements in vdW-DF2, for the relaxed crystal."], "in_general": "The harmonic frequencies at the zone centre of the primitive cell are calculated in the ground state's own method and magnetic order, for a metal or an insulator. They leave out the longitudinal shift, anharmonicity and the rest of the zone, so they can't show that a crystal is stable. Against 15 or more crystals' measurements, r²SCAN's and HSE06's highest frequency was typically 2 or 3% off, more if soft. Our DFT code gives the force constants, or VASP the forces on displaced atoms, from which our own scripts take them. The scripts impose the crystal's symmetry and the acoustic sum rule, and find the modes."}, "notes": ["VASP calculated the vibrations at Γ from displacements in vdW-DF2, for the relaxed crystal."], "structure": {"cell": {"a": 6.346}, "sites": [["K", "4a", 0, 0, 0], ["Cl", "4b", 0.5, 0.5, 0.5]], "relaxed_in": "vdW-DF2", "starting_structure": "a measured one from the Crystallography Open Database"}, "values": {"lowest_optical_vibration_at_Γ_in_cm⁻¹": 147, "highest_vibration_at_Γ_without_the_longitudinal_shift_in_cm⁻¹": 147}, "notes_on_the_results": {"notes": ["Optical vibrations at Γ in cm⁻¹: 147 (×3). Its kinetic energy is 52% Cl and 48% K. In a polar crystal these are the transverse frequencies.", "Each element's frequency in cm⁻¹, if one of its atoms moved in every primitive cell, all in step, with the other atoms held, as a root mean square over sites and directions: K 101 and Cl 106. The root mean square of all the frequencies at Γ, with the three acoustic ones as zero, is 104 cm⁻¹."]}, "run_times": {"this_calculation": ["VASP, vdW-DF2 forces in one displaced cell for Γ phonons, 2 runs (2 atoms, 5×5×5 k-mesh): 23 to 25 s each on 16 vCPUs."]}}